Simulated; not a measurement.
{"formula": "Fe2NiGa", "space_group": "F-43m", "property": "surface energy and work function", "of": {"face": "(1 0 0)", "termination": "half a plane of FeGa, with FeNi at 1.43 Å beneath it as cut"}, "method": {"name": "r²SCAN on a slab", "program": "dft", "known_error": "In our r²SCAN tests on four faces of Fe and Ni, work functions were 0.25 to 1.0 eV too low, and Fe's mean surface energy matched measurement; other magnets' are untested."}, "notes": ["The slab was started in the crystal's magnetic order, and no other was tried at the face.", "The surface stress is rough: in our test on one face of a metal, it went from 0.8 to 1.9 N/m with the mesh and the thickness.", "The moments are sizes, for each element's outermost atoms, however deep those lie. Each is within a sphere whose radius is about 0.4 of its atom's shortest bond, so a change in that bond at the face changes the value by that alone.", "The cut leaves half of one plane on each side, and a face that ends in a whole plane can have very different values.", "The cut breaks 36.7 Fe–Ga (2.48 to 2.86 Å), 24.4 Fe–Ni (2.48 to 2.86 Å), 12.2 Fe–Fe (2.48 Å) and 12.2 Ni–Ga (2.48 Å) bonds per nm², for the two new faces together.", "The slab is bare and stoichiometric. A learned potential (PET-OMat) chose its cut and starting positions, from which r²SCAN relaxed it. A reconstruction may have been missed, and no other thickness was tried.", "The remaining notes are on the crystal's structure and ground state.", "r²SCAN puts the magnetic metals Cr, Fe and Co too low in energy beside many of their compounds, so one that has been made can seem unstable, most of all where that element is among its competing phases.", "r²SCAN can give a metal moments that are too large, or that the real one lacks, and can choose the wrong order."], "structure": {"cell": {"a": 5.721}, "sites": [["Fe", "4a", 0, 0, 0], ["Fe", "4c", 0.25, 0.25, 0.25], ["Ni", "4b", 0.5, 0.5, 0.5], ["Ga", "4d", 0.75, 0.75, 0.75]], "relaxed_in": "r²SCAN", "starting_structure": "a calculated one from the Open Quantum Materials Database", "slab": {"atoms": 32, "thickness_A": 11.4, "surface_cell": {"a": 5.72, "b": 5.72, "gamma": 90.0}}}, "values": {"surface_energy_J_per_m2": 2.34, "work_function_eV": 4.2, "tensile_surface_stress_averaged_over_directions_N_per_m": 3.1, "outer_atoms_move_out_from_slab_middle_A": {"Fe": -0.14, "Ga": -0.11}, "moment_within_spheres_of_topmost_atoms_μB": {"Fe": 3.12, "Ni": 0.61}, "their_moment_within_spheres_in_the_crystal_μB": {"Fe": 2.86, "Ni": 0.55}}, "ground_state": {"method": "r²SCAN", "program": "dft", "energy_above_hull_meV_per_atom": 28, "magnetic_order": "ferromagnetic"}, "notes_on_the_results": {"notes": ["Another cut of this face gives 2.24 J/m², as the mean of its two sides."]}, "run_times": {"this_property": ["The learned potential PET-OMat, first guess at the structure, which DFT may not use (4 atoms): 10 s on 4 vCPUs (AMD EPYC).", "The learned potential PET-OMat, screening and relaxations of candidate slabs, 3 runs (at most 96 atoms): from 27 s (1 face) to 56 s (7 faces) on 16 vCPUs, summing to 1.9 min.", "r²SCAN relaxation in a fixed cell, 5 runs (spin-polarised, cell with vacuum): from 37 s (16 atoms, 81 k-points, 5 steps) to 6.0 min (32 atoms, 54 k-points, 5 steps) on 16 vCPUs, summing to 11 min.", "r²SCAN single point, 7 runs (spin-polarised): from 39 s (8 atoms, 2,300 k-points) to 4.3 min (32 atoms, 112 k-points, cell with vacuum) on 16 vCPUs, summing to 16 min.", "r²SCAN single point, 3 runs (4 atoms, spin-polarised): from 3.1 min (3,920 k-points) to 5.9 min (4,620 k-points) on 4 vCPUs (Intel Xeon), summing to 12 min.", "Together these used 8.6 vCPU-hours.", "These runs were for 5 cuts of its faces together."]}}